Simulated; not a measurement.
{"material": "amorphous Si₅₃Ca₄₇ oxynitride with 16% N", "nominal_atomic_percent": {"Ca": 19.45, "N": 9.38, "O": 49.24, "Si": 21.93}, "how_its_cells_were_made": "The learned potential PET-MAD-S 1.6 cooled 6 melts of about 103 atoms (starting temperature 3800 to 4300 K) at 83 to 95 K/ps, with its pressure corrected to DFT's, to 45% of their starting temperature, and then to 300 K in a few ps. VASP, in r²SCAN+rVV10 without spin, then relaxed each glass's atoms and volume at 0 K. Springs kept the hot anions from pairing. So fast a quench leaves more disorder than a real glass has, and the composition may really crystallise or unmix.", "cell": "Number 4 of 6. One cell's values scatter about the glass's.", "atoms_in_the_cell": {"Ca": 20, "N": 10, "O": 51, "Si": 23}, "structure": {"method": "A learned potential's quench, last relaxed in r²SCAN+rVV10 by our DFT code.", "cubic_cell_side_angstrom": 11.266, "positions_angstrom": {"Ca": [[7.72, 1.74, 8.86], [9.09, 4.74, 8.21], [3.39, 3.44, 10.81], [4.67, 3.92, 7.9], [5.06, 9.83, 7.68], [2.31, 7.48, 4.51], [7.32, 8.18, 1.74], [2.03, 3.71, 5.8], [2.39, 0.9, 8.18], [9.7, 5.3, 3.12], [4.7, 5.01, 3.25], [9.02, 9.33, 4.34], [3.28, 10.16, 0.11], [10.95, 3.86, 0.08], [1.96, 6.31, 1.15], [3.45, 1.86, 2.29], [4.98, 10.15, 3.54], [9.75, 10.74, 7.35], [3.14, 6.8, 9.19], [1.06, 0.66, 4.22]], "N": [[8.53, 10.68, 1.14], [10.67, 9.48, 0.96], [9.78, 6.58, 9.35], [0.08, 3.98, 7.51], [6.05, 6.12, 4.87], [9.9, 10.27, 9.68], [0.82, 8.29, 9.33], [5.9, 0.78, 4.96], [1.09, 5.42, 9.87], [4.58, 5.24, 9.95]], "O": [[10.47, 10.82, 3.38], [6.72, 4.53, 7.19], [1.22, 11.04, 10.47], [5.36, 2.84, 3.18], [6.58, 0.34, 10.8], [2.38, 3.11, 8.79], [3.77, 6.98, 2.47], [9.03, 4.44, 1.28], [10.77, 0.93, 1.08], [6.81, 8.64, 3.85], [0.42, 4.72, 2.18], [3.87, 0.13, 6.71], [11.17, 6.99, 0.37], [8.26, 6.42, 6.58], [9.5, 7.55, 2.52], [2.29, 5.18, 4.09], [7.65, 2.2, 6.37], [9.85, 1.69, 7.87], [8.22, 4.45, 4.98], [6.51, 8.37, 6.4], [5.43, 2.17, 9.26], [1.99, 0.16, 1.66], [4.23, 1.35, 0.25], [1.6, 2.71, 3.58], [8.5, 11.19, 5.4], [8.38, 8.36, 11.03], [7.28, 6.13, 10.1], [2.97, 4.16, 1.79], [0.84, 10.34, 8.03], [10.09, 2.72, 5.41], [7.67, 8.19, 8.59], [6.96, 11.25, 7.54], [0.9, 7.77, 2.64], [2.54, 5.27, 7.49], [8.66, 3.47, 10.13], [7.89, 2.11, 0.93], [4.4, 8.44, 4.89], [1.4, 2.33, 0.12], [3.42, 0.57, 4.17], [9.22, 8.78, 6.46], [5.06, 9.17, 1.48], [1.11, 8.33, 6.25], [5.75, 6.73, 0.8], [0.9, 1.57, 6.41], [3.11, 8.73, 8.0], [7.95, 2.2, 3.76], [3.34, 7.84, 0.04], [6.38, 0.54, 2.33], [4.31, 10.98, 9.54], [3.98, 2.65, 5.95], [6.49, 4.26, 0.42]], "Si": [[1.05, 0.84, 0.53], [0.05, 6.81, 9.94], [1.45, 4.46, 8.44], [8.0, 3.64, 0.35], [7.99, 7.97, 7.01], [0.27, 9.94, 9.59], [10.88, 7.96, 1.7], [5.92, 5.56, 10.82], [7.32, 0.62, 0.97], [4.45, 7.69, 1.21], [7.13, 5.37, 5.91], [6.4, 1.7, 3.55], [1.54, 8.8, 7.7], [9.32, 9.72, 11.13], [10.16, 10.88, 1.83], [1.75, 4.16, 2.92], [10.89, 2.47, 6.92], [4.23, 1.11, 5.5], [5.88, 7.8, 4.95], [8.36, 7.28, 9.76], [5.11, 0.94, 10.23], [7.22, 0.59, 6.07], [8.51, 2.84, 5.15]]}}, "density": {"method": "The volume that VASP's r²SCAN+rVV10 gave after the learned potential's quench.", "known_error": "It was 4% from the measured density (root mean square) in 45 oxide glasses and dense films.", "g_per_cm3": 2.79}, "thermal_conductivity": {"method": "Calculated by the harmonic theory of Allen and Feldman, in r²SCAN+rVV10 without spin, by our plane-wave PAW DFT code. That relaxed the cell's atoms again at its volume, to 0.003 eV/Å, and found its force constants by perturbation theory, at 500 eV and Γ. They were interpolated to 4×4×4 wavevectors, with the long-ranged forces of the Born charges. A mode's diffusivity sums its couplings to the others by the heat flux, and we gave that sum's delta function a Gaussian's standard deviation of 1.2 meV, which is four spacings of the lower half of the modes. The modes have Bose–Einstein statistics, and the structure is frozen at every temperature. Anharmonicity, the long free paths of sound waves, any electrons' heat and a film's interfaces are left out.", "known_error": "It usually reads low, and it failed its check on films. For about 55 bulk oxide glasses at room temperature, it gave a median 0.8 of the measured value, and 0.65 to 1.1 for eight in ten. About a quarter of those were measured as diffusivities, which we multiplied by our own heat capacities. For 19 oxide and nitride films the median was 0.8 too, but that range was 0.5 to 1.6, and it predicted the changes between one laboratory's films no better than assuming none. In–Zn and In–Ga–Zn oxides read 0.45 to 0.75, and no oxide of Hf or Zr could be checked. Other temperatures are nearly unchecked, and the cold values can be much lower still, as Si₃N₄'s was at 100 K.", "at_300_k_w_per_m_k": 0.855, "along_x_y_and_z_at_300_k_w_per_m_k": [0.843, 0.892, 0.829], "by_temperature_w_per_m_k": {"100 K": 0.463, "150 K": 0.63, "200 K": 0.734, "250 K": 0.805, "300 K": 0.855, "400 K": 0.92, "500 K": 0.959, "600 K": 0.984}}, "dielectric_response": {"method": "Perturbation theory in r²SCAN+rVV10 by our DFT code, on a shifted 2×2×2 mesh, with the ions' part from the harmonic modes at Γ. One soft mode can dominate that part in a cell.", "known_error": "These weren't themselves checked against measurements. In 356 oxide cells both constants were a median 2% above those of a method in VASP, whose static constant erred by about 25% against measured oxides. That one was 1.6 to 1.8 times too high for five of nine films with much La or Zr, and only 0.4 to 0.6 of the four highest measured constants, those of Nb₂O₅, SrTa₂O₆, LaLuO₃ and a bismuth borate.", "electronic_dielectric_constant": 2.86, "static_dielectric_constant": 9.4, "mean_born_charges_e": {"Ca": 2.36, "N": -2.16, "O": -1.85, "Si": 2.99}}, "run_times": ["r²SCAN+rVV10 relaxation, perturbation theory with a field and Allen–Feldman sums in our DFT code (104 atoms): 493 s on 16 vCPUs (AMD EPYC)."]}